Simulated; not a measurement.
{"material": "amorphous SiO₂/largely crystalline HfO₂ with an oxide layer of 75% Sc and 25% La", "family": "dipole layers between amorphous silica and largely crystalline hafnia", "design": {"dopant": "La", "codopant": "Sc", "share": 75}, "added_cations_1e14_per_cm2": {"La": 1.81, "Sc": 5.44}, "method": "Learned potentials made this structure. NEP89 quenched the two films, and PET-MAD relaxed them, and then, with every mass set to 25 u, melted the middle of the stack at 5000 K, held it at 3200 K for 4.5 ps, cooled it to 1400 K in 9 ps and then to 100 K, and relaxed it. r²SCAN at 500 eV (PAW, Γ point, dipole correction) then relaxed it for up to 12 steps, towards 0.12 eV/Å. Atoms tagged 0 stayed where the potentials put them, and those tagged 2 moved as one body. The undoped stacks' and crystalline oxides' values were calculated beforehand in the DFT code, with the same PAW files. A threshold shift is the vacuum step of a blank, which is the same stack with a layer of HfO₂, less this stack's.", "check_against_measurements": "This method missed its check: for six elements, differences between mean shifts were 0.32 V off, where 0.25 was allowed and predicting no change gives 0.44. That supports a large change's direction, and not its size. The other quantities are unchecked. Measured with Sc alone, in other stacks: −0.05 V for a whole film of its oxide, with fixed charge taken out (Adachi et al., ECS Transactions 11(4), 157, 2007).", "limits": "There is no silicon channel, gate metal or fixed charge, and the layer was put at the interface by hand. The potentials have no explicit long-range electrostatics. PET-MAD's energies favour large dipoles more than r²SCAN's do, so it probably exaggerates differences between layers. The slab's free faces can set its gap. The melt's height is fixed by an assumed volume for each oxide, which the added thickness mostly repeats.", "note": "This is one small glass. Its step scatters from glass to glass by 0.6 to 1.2 V, depending on the layer, so only the mean of many is a prediction. A state's shares are as the DFT code divides it among the atoms, and another division would give other shares.", "zero_of_the_shifts": "The blank only adds HfO₂ to HfO₂, which should shift nothing, yet its vacuum step lies 0.26 ± 0.05 V from that of the stack with no layer, for an unknown cause. So the zero of these shifts is unsure by about that much, and those from the blank were mostly more negative than the measured ones.", "threshold_shift_of_all_cells_V": {"mean": -0.344, "standard_error": 0.061, "cells": 128, "mean_from_the_stack_with_no_layer": -0.079}, "r2SCAN": {"vacuum_step_hafnia_less_silica_eV": 0.156, "slab_gap_eV": 3.873, "highest_filled_state_shares": {"Si": 0.0, "O": 0.94, "Hf": 0.05, "Sc": 0.0, "La": 0.0}, "lowest_empty_state_shares": {"Si": 0.02, "O": 0.26, "Hf": 0.04, "Sc": 0.65, "La": 0.03}, "threshold_shift_V": -1.684, "largest_force_left_eV_per_angstrom": 0.118, "dopants": {"La": {"effective_coordination_number": 4.96, "oxygen_bond_angstrom": 2.413, "share_of_its_oxygens_on_Si": 0.11, "share_of_its_oxygens_on_Hf": 0.67}, "Sc": {"effective_coordination_number": 4.43, "oxygen_bond_angstrom": 2.041, "share_of_its_oxygens_on_Si": 0.52, "share_of_its_oxygens_on_Hf": 0.48}}, "Si_O_Si_bridges": 43, "oxygens_on_one_Si": 10, "O_O_bonds": 0}, "structure_from_the_learned_potentials": {"cell_angstrom": [10.5, 10.5, 29.0], "elements": "Si O O O O O O O O O Si O Si O O Si Si Si O O O O Si O O O O O Si O O Si O O O Si Si O O O O O O O O Si O Si O O Si Si Si O Si Si Si Si O O Si O O Si O O O Si O O Si O O O Hf Hf Hf O O Hf Hf O O O O Hf O O O Hf O O Hf O O O Hf O O Hf Hf Hf O Hf O O O O Hf O Hf O O O Hf Hf O O O O Hf O Hf O Hf O O O O Hf O O O O O O O Hf O O O O Hf Hf O O O O O Sc O O La O O Sc O O Sc O Sc La Sc Sc", "tags": "10111111100010110000100100100100111111000100100010111111100011001100011121121111111122221112121212122121122122222111212221212212122211211121122211111111111111111111", "positions_angstrom": [[6.847, 4.267, 11.415], [1.604, 3.578, 8.665], [9.098, 1.662, 9.496], [2.456, 2.865, 11.114], [7.821, 5.468, 11.915], [8.051, 9.819, 10.007], [7.007, 10.471, 12.491], [6.185, 4.576, 9.968], [5.507, 9.229, 10.678], [5.848, 6.997, 9.028], [1.526, 3.075, 7.132], [8.261, 9.441, 5.4], [9.237, 2.382, 10.903], [1.726, 1.472, 7.066], [10.068, 6.812, 11.822], [1.096, 6.752, 11.188], [8.939, 3.014, 6.047], [4.393, 4.19, 7.074], [9.164, 0.213, 7.524], [5.529, 4.785, 6.015], [4.048, 0.909, 10.632], [5.599, 0.946, 6.229], [9.341, 0.075, 5.906], [10.238, 9.658, 13.188], [7.541, 5.536, 7.585], [2.897, 3.779, 6.468], [5.622, 4.123, 12.435], [0.413, 10.182, 5.644], [8.28, 0.438, 8.844], [2.081, 7.431, 12.266], [4.138, 5.215, 8.307], [7.196, 8.347, 6.033], [1.579, 5.284, 10.763], [7.641, 8.039, 11.837], [0.498, 9.948, 10.427], [0.398, 0.004, 11.964], [1.48, 9.036, 9.473], [6.961, 2.786, 17.025], [1.435, 9.415, 7.884], [3.192, 10.084, 5.996], [8.231, 4.339, 5.343], [9.742, 1.244, 11.996], [5.116, 2.912, 7.77], [6.744, 0.899, 8.559], [8.48, 6.767, 9.701], [7.1, 5.345, 6.025], [7.702, 2.66, 7.07], [7.386, 6.855, 8.529], [3.023, 9.095, 10.083], [7.171, 6.848, 5.345], [1.418, 3.778, 10.271], [5.025, 5.697, 9.582], [3.108, 1.552, 11.825], [7.817, 2.954, 11.409], [4.335, 10.038, 9.831], [8.534, 6.779, 11.312], [7.062, 9.451, 11.255], [1.708, 10.411, 6.628], [7.702, 8.119, 7.562], [9.097, 1.572, 5.255], [5.234, 4.98, 13.77], [1.23, 0.879, 18.087], [4.488, 10.1, 8.225], [6.295, 1.896, 7.367], [1.019, 7.528, 9.742], [1.859, 0.58, 12.253], [5.653, 8.899, 6.05], [4.717, 10.113, 6.616], [10.487, 3.394, 6.558], [3.718, 4.742, 14.27], [6.193, 2.913, 15.61], [4.245, 6.188, 10.858], [4.717, 6.014, 23.745], [10.088, 3.979, 17.674], [5.108, 6.149, 18.508], [6.156, 9.517, 22.218], [0.085, 2.181, 16.861], [4.653, 2.582, 16.072], [9.258, 6.872, 16.008], [7.784, 0.768, 19.651], [2.394, 7.708, 19.625], [1.486, 2.631, 15.636], [6.218, 2.134, 20.008], [3.638, 9.396, 19.821], [2.275, 6.016, 23.694], [0.905, 2.516, 22.213], [9.968, 9.516, 23.744], [5.041, 0.767, 21.927], [3.635, 6.12, 19.962], [5.159, 2.324, 18.358], [6.404, 6.16, 20.072], [10.29, 7.766, 21.93], [5.146, 9.419, 18.345], [5.042, 7.765, 21.931], [5.228, 9.236, 16.098], [10.291, 4.267, 21.929], [0.002, 9.721, 18.283], [2.275, 2.516, 23.686], [6.633, 7.784, 18.046], [8.822, 4.264, 23.322], [6.159, 2.516, 22.223], [9.744, 4.127, 19.739], [9.968, 6.015, 23.744], [7.851, 7.56, 19.652], [1.145, 9.583, 20.063], [5.041, 4.264, 21.93], [2.317, 0.763, 21.731], [7.715, 9.689, 15.012], [0.906, 6.016, 22.219], [2.275, 9.519, 23.691], [3.569, 4.263, 23.319], [7.526, 2.518, 23.701], [7.569, 4.261, 21.738], [1.041, 5.844, 20.143], [2.614, 4.366, 19.563], [0.281, 6.091, 17.343], [7.569, 0.771, 21.738], [3.476, 2.463, 19.696], [7.568, 7.765, 21.737], [4.716, 9.515, 23.742], [3.569, 0.764, 23.316], [8.784, 2.509, 19.914], [6.156, 6.014, 22.22], [5.272, 6.158, 16.477], [3.57, 7.764, 23.32], [7.526, 9.519, 23.691], [6.373, 9.486, 20.085], [2.319, 4.267, 21.732], [3.812, 7.744, 17.999], [8.82, 7.765, 23.321], [9.97, 2.514, 23.742], [10.29, 0.765, 21.927], [9.12, 6.117, 18.986], [0.946, 3.027, 20.002], [4.717, 2.513, 23.745], [4.031, 0.627, 18.073], [0.858, 7.812, 18.246], [2.613, 0.658, 19.587], [7.526, 6.017, 23.693], [3.858, 1.799, 13.22], [8.894, 9.335, 19.453], [2.318, 7.765, 21.736], [0.906, 9.516, 22.217], [8.822, 0.765, 23.321], [10.46, 9.532, 16.298], [10.391, 3.464, 10.751], [9.155, 0.858, 17.932], [1.994, 5.157, 17.788], [5.37, 6.594, 13.639], [7.783, 0.773, 16.464], [1.29, 6.955, 15.665], [6.668, 1.582, 14.755], [3.566, 7.321, 15.504], [4.296, 9.031, 13.541], [4.585, 4.25, 18.439], [4.044, 7.726, 12.064], [9.321, 1.605, 15.353], [6.549, 0.448, 18.009], [10.413, 8.2, 14.973], [6.356, 4.322, 14.82], [5.562, 10.241, 14.36], [7.027, 7.319, 15.666], [8.613, 0.503, 13.762], [3.171, 2.908, 14.785]]}, "structure_after_r2SCAN": {"cell_angstrom": [10.5, 10.5, 29.0], "elements": "Si O O O O O O O O O Si O Si O O Si Si Si O O O O Si O O O O O Si O O Si O O O Si Si O O O O O O O O Si O Si O O Si Si Si O Si Si Si Si O O Si O O Si O O O Si O O Si O O O Hf Hf Hf O O Hf Hf O O O O Hf O O O Hf O O Hf O O O Hf O O Hf Hf Hf O Hf O O O O Hf O Hf O O O Hf Hf O O O O Hf O Hf O Hf O O O O Hf O O O O O O O Hf O O O O Hf Hf O O O O O Sc O O La O O Sc O O Sc O Sc La Sc Sc", "tags": "10111111100010110000100100100100111111000100100010111111100011001100011121121111111122221112121212122121122122222111212221212212122211211121122211111111111111111111", "positions_angstrom": [[6.801, 4.295, 11.383], [1.604, 3.578, 8.665], [9.054, 1.708, 9.449], [2.31, 2.829, 11.135], [7.748, 5.51, 11.907], [8.076, 9.789, 9.966], [6.914, 10.608, 12.301], [6.196, 4.595, 9.912], [5.5, 9.221, 10.589], [5.848, 6.997, 9.028], [1.526, 3.075, 7.132], [8.261, 9.441, 5.4], [9.203, 2.48, 10.825], [1.726, 1.472, 7.066], [10.028, 6.806, 11.835], [1.06, 6.769, 11.203], [8.939, 3.014, 6.047], [4.393, 4.19, 7.074], [9.164, 0.213, 7.524], [5.529, 4.785, 6.015], [3.981, 0.921, 10.574], [5.599, 0.946, 6.229], [9.341, 0.075, 5.906], [10.063, 9.709, 12.97], [7.541, 5.536, 7.585], [2.897, 3.779, 6.468], [5.514, 4.169, 12.32], [0.413, 10.182, 5.644], [8.28, 0.438, 8.844], [2.035, 7.487, 12.252], [4.138, 5.215, 8.307], [7.196, 8.347, 6.033], [1.574, 5.307, 10.777], [7.62, 8.089, 11.833], [0.48, 10.042, 10.313], [0.338, 0.066, 11.856], [1.452, 9.041, 9.463], [6.902, 3.043, 16.753], [1.435, 9.415, 7.884], [3.192, 10.084, 5.996], [8.231, 4.339, 5.343], [9.796, 1.385, 11.893], [5.116, 2.912, 7.77], [6.744, 0.899, 8.559], [8.473, 6.779, 9.704], [7.1, 5.345, 6.025], [7.702, 2.66, 7.07], [7.386, 6.855, 8.529], [3.0, 9.083, 10.06], [7.171, 6.848, 5.345], [1.364, 3.816, 10.261], [5.017, 5.705, 9.57], [3.038, 1.516, 11.786], [7.782, 2.991, 11.387], [4.306, 10.039, 9.815], [8.495, 6.806, 11.317], [7.036, 9.476, 11.19], [1.708, 10.411, 6.628], [7.702, 8.119, 7.562], [9.097, 1.572, 5.255], [5.103, 5.163, 13.565], [1.117, 1.104, 17.743], [4.488, 10.1, 8.225], [6.295, 1.896, 7.367], [0.96, 7.55, 9.755], [1.825, 0.518, 12.231], [5.653, 8.899, 6.05], [4.717, 10.113, 6.616], [10.487, 3.394, 6.558], [3.582, 4.894, 14.006], [6.127, 3.171, 15.352], [4.173, 6.187, 10.794], [4.638, 6.26, 23.401], [9.943, 4.223, 17.358], [4.99, 6.401, 18.186], [6.076, 9.763, 21.875], [-0.051, 2.419, 16.591], [4.591, 2.799, 15.803], [9.08, 7.069, 15.708], [7.692, 1.009, 19.331], [2.274, 7.956, 19.291], [1.349, 2.83, 15.339], [6.144, 2.392, 19.686], [3.535, 9.652, 19.499], [2.196, 6.262, 23.35], [0.826, 2.762, 21.87], [9.888, 9.762, 23.401], [4.962, 1.013, 21.584], [3.527, 6.37, 19.616], [5.046, 2.576, 18.07], [6.3, 6.41, 19.728], [10.21, 8.012, 21.587], [5.015, 9.679, 18.024], [4.963, 8.011, 21.588], [5.028, 9.547, 15.799], [10.212, 4.513, 21.585], [-0.098, 9.937, 17.933], [2.196, 2.762, 23.343], [6.508, 8.037, 17.697], [8.742, 4.51, 22.978], [6.079, 2.762, 21.88], [9.618, 4.376, 19.44], [9.888, 6.261, 23.401], [7.733, 7.82, 19.316], [1.045, 9.824, 19.714], [4.962, 4.511, 21.587], [2.238, 1.01, 21.388], [7.573, 9.943, 14.81], [0.827, 6.263, 21.875], [2.196, 9.766, 23.348], [3.49, 4.509, 22.976], [7.447, 2.764, 23.357], [7.49, 4.507, 21.394], [0.942, 6.095, 19.797], [2.514, 4.608, 19.223], [0.14, 6.289, 17.045], [7.49, 1.017, 21.394], [3.379, 2.712, 19.373], [7.489, 8.012, 21.393], [4.637, 9.761, 23.399], [3.49, 1.01, 22.973], [8.72, 2.723, 19.59], [6.076, 6.26, 21.877], [5.09, 6.439, 16.14], [3.491, 8.01, 22.977], [7.446, 9.765, 23.348], [6.282, 9.712, 19.745], [2.24, 4.513, 21.389], [3.673, 8.005, 17.674], [8.741, 8.011, 22.977], [9.89, 2.76, 23.398], [10.21, 1.011, 21.583], [8.999, 6.362, 18.684], [0.845, 3.281, 19.649], [4.637, 2.759, 23.402], [3.908, 0.886, 17.75], [0.752, 8.032, 17.909], [2.496, 0.907, 19.25], [7.447, 6.263, 23.35], [3.837, 1.765, 13.16], [8.794, 9.564, 19.097], [2.239, 8.011, 21.393], [0.827, 9.762, 21.873], [8.742, 1.011, 22.978], [10.378, 9.717, 15.958], [10.284, 3.621, 10.613], [9.048, 1.085, 17.607], [1.866, 5.344, 17.449], [5.234, 6.765, 13.353], [7.647, 1.029, 16.193], [1.132, 7.092, 15.363], [6.599, 1.87, 14.454], [3.37, 7.607, 15.266], [4.217, 9.245, 13.243], [4.489, 4.504, 18.099], [4.005, 7.8, 11.931], [9.223, 1.821, 15.07], [6.42, 0.704, 17.705], [10.27, 8.329, 14.677], [6.254, 4.618, 14.631], [5.321, 10.587, 14.091], [6.875, 7.615, 15.347], [8.503, 0.696, 13.571], [3.055, 3.085, 14.586]]}, "run_times": ["melt and quench of 2 cells with the learned potential PET-MAD, 64 runs (164 atoms): 1,986 to 5,424 s each on 4 vCPUs (AMD EPYC, Intel Xeon).", "r²SCAN relaxation, 128 runs (164 atoms): 110 to 802 s each on 16 vCPUs (AMD EPYC, Intel Xeon).", "HSE06 single point, 4 runs (164 atoms): 373 to 626 s each on 16 vCPUs (AMD EPYC, Intel Xeon)."]}